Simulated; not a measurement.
{"material": "monolayer α-In₂Se₃ (octahedral In down) on Td-WTe₂", "family": "contacts to monolayer semiconductors", "design": {"channel": "octa-down-In2Se3", "contact": "Td-WTe2", "face": null}, "system": "monolayer α-In₂Se₃ (octahedral In down) on Td-WTe₂", "channel": "α-In₂Se₃ (octahedral In down)", "contact": "Td-WTe₂", "contact_structure": "Td, of 1T′ sheets", "contact_face": "(001)", "method": "One unstrained sheet on a slab of the contact, relaxed in r²SCAN+rVV10 by our DFT code, with 0.1 eV of Gaussian smearing, from a structure that the learned potential PET-MAD had chosen and relaxed. The free sheet's HSE06 band edges, with spin–orbit shifts from r²SCAN in VASP, are placed by the electrostatic potential at the sheet's innermost atoms. The values are the cells' weighted mean.", "check_against_measurements": {"summary": "Against published spectra of 18 monolayers on clean conductors (such as those of Bruix et al.), hole barriers were 0.20 eV off (root mean square, and 0.64 at worst), and the change from one channel to another 0.13 eV off, while three monolayer transistors' electron barriers (Xing et al. and Liu et al.) were 0.16 to 0.63 eV under the calculated ones. The change from one contact to another is much less sure: in those spectra it was 0.23 eV off, no better than predicting no change (0.20), and in devices, mostly of thicker flakes that were calculated as one sheet, it was 0.34 eV off against 0.42, a gain that rests on one laboratory's series, with only 5 of 14 large calculated changes measured at half their size or more. One more measured contact gave no result, as its relaxation didn't settle. A later comparison, with one spectrum each of MoSSe, WSSe, PtTe₂, phosphorene, arsenene and PbI₂ (such as that of Sakano et al.), was worse: their hole barriers were 0.38 eV off (0.73 for phosphorene), and a change of channel 0.41 eV, against 0.73 for predicting none. Beyond those, only the dichalcogenides of Mo and W, PtSe₂, InSe and GaSe were compared. The other properties, the metallic compounds and most of the other contacts weren't.", "properties": {"electron barrier": {"bar": "missed, with an error of 0.23 eV in a change of contact in spectra, against 0.20 for predicting no change, though it met the bar in devices and, over all the spectra, for a change of channel", "least_change_taken_as_resolved": "0.45 eV"}, "hole barrier": {"bar": "missed, with an error of 0.23 eV in a change of contact in spectra, against 0.20 for predicting no change, though it met the bar in devices and, over all the spectra, for a change of channel", "least_change_taken_as_resolved": "0.45 eV"}}, "failed": {"a barrier's change between two contacts, against spectra": "an error in a change of 0.23 eV, against a bar of 0.40 and 0.20 for predicting no change, though it beat that against devices"}}, "limits": "This is an ideal, clean and static contact to an undoped sheet, unlike a metal that is evaporated straight onto one. The free sheet's edges are moved rigidly, which leaves out the contact's screening of the gap and the mixing of their states. Barriers read from transistors can be far lower. Only pure Fe, Co and Ni have spin, and no charge density wave is looked for, though a contact's free top layer can relax into one. The sheet can shift one thin slab's work function by up to about 0.3 eV.", "notes": ["its edges are moved with the potential at its middle, so once carriers enter a band that lies on one side, the barriers can be off by about 0.3 eV"], "definitions": "The electron barrier is the sheet's conduction edge less the Fermi level, and the hole barrier the Fermi level less its valence edge. The spacing is between the two facing planes of atoms. The work of separation parts the two without letting either relax.", "free_sheet": {"structure": "α", "lattice_A": [4.028, 4.028], "ionisation_energy_eV": 6.893, "electron_affinity_eV": 5.355}, "values": {"electron_barrier_eV": -0.143, "hole_barrier_eV": 1.68, "work_function_of_slab_underside_eV": 4.738, "vacuum_level_change_on_adding_sheet_eV": -0.799, "rigid_work_of_separation_J_per_m2": 0.253, "spacing_between_outer_planes_A": 3.427}, "cells": [{"contact_thickness": "2 layers", "contact_strains": [0.0153, -0.0199], "area_A2": 196.7, "weight": 1, "values": {"electron_barrier_eV": -0.143, "hole_barrier_eV": 1.68, "work_function_of_slab_underside_eV": 4.738, "vacuum_level_change_on_adding_sheet_eV": -0.799, "rigid_work_of_separation_J_per_m2": 0.253, "spacing_between_outer_planes_A": 3.427}, "largest_force_eV_per_A": 0.026, "structure_from_learned_potential": {"cell_A": [[-2.014, 10.465, 0.0], [-18.125, -3.488, 0.0], [0.0, 0.0, 35.748]], "symbols": ["Se", "In", "Se", "In", "Se", "Se", "In", "Se", "In", "Se", "Se", "In", "Se", "In", "Se", "Se", "In", "Se", "In", "Se", "Se", "In", "Se", "In", "Se", "Se", "In", "Se", "In", "Se", "Se", "In", "Se", "In", "Se", "Se", "In", "Se", "In", "Se", "Se", "In", "Se", "In", "Se", "Se", "In", "Se", "In", "Se", "Se", "In", "Se", "In", "Se", "Se", "In", "Se", "In", "Se", "Se", "In", "Se", "In", "Se", "Se", "In", "Se", "In", "Se", "Te", "Te", "Te", "Te", "Te", "Te", "Te", "Te", "Te", "Te", "Te", "Te", "Te", "Te", "Te", "Te", "Te", "Te", "W", "W", "W", "W", "W", "W", "W", "W", "W", "W", "W", "W", "W", "W", "W", "W", "W", "W", "Te", "Te", "Te", "Te", "Te", "Te", "Te", "Te", "Te", "Te", "Te", "Te", "Te", "Te", "Te", "Te", "Te", "Te", "Te", "Te", "Te", "Te", "Te", "Te", "Te", "Te", "Te", "Te", "Te", "Te", "Te", "Te", "Te", "Te", "Te", "Te", "W", "W", "W", "W", "W", "W", "W", "W", "W", "W", "W", "W", "W", "W", "W", "W", "W", "W", "Te", "Te", "Te", "Te", "Te", "Te", "Te", "Te", "Te", "Te", "Te", "Te", "Te", "Te", "Te", "Te", "Te", "Te"], "positions_A": [[-34.289, 5.217, 28.694], [-34.274, 7.541, 27.455], [-34.291, 7.543, 24.94], [-32.26, 6.388, 23.292], [-34.264, 5.228, 21.949], [-36.297, 8.696, 28.683], [-36.289, 11.023, 27.456], [-36.312, 11.027, 24.941], [-34.287, 9.875, 23.304], [-36.274, 8.72, 21.914], [-30.254, 5.205, 28.748], [-30.253, 7.531, 27.512], [-30.249, 7.534, 25.0], [-28.236, 6.365, 23.334], [-30.244, 5.224, 21.98], [-32.276, 8.696, 28.728], [-32.263, 11.029, 27.504], [-32.27, 11.049, 24.992], [-30.239, 9.885, 23.368], [-32.234, 8.742, 22.031], [-34.291, 12.191, 28.715], [-34.275, 14.52, 27.484], [-34.278, 14.537, 24.971], [-32.26, 13.366, 23.295], [-34.3, 12.221, 22.019], [-26.212, 5.208, 28.715], [-26.224, 7.534, 27.479], [-26.201, 7.531, 24.966], [-24.198, 6.36, 23.26], [-26.231, 5.167, 22.025], [-28.228, 8.694, 28.734], [-28.241, 11.026, 27.509], [-28.212, 11.02, 24.993], [-26.214, 9.833, 23.277], [-28.262, 8.682, 22.019], [-30.249, 12.187, 28.747], [-30.258, 14.512, 27.505], [-30.253, 14.507, 24.99], [-28.233, 13.317, 23.328], [-30.251, 12.181, 21.991], [-22.181, 5.215, 28.682], [-22.196, 7.535, 27.435], [-22.19, 7.527, 24.917], [-20.18, 6.358, 23.243], [-22.189, 5.195, 21.93], [-24.195, 8.695, 28.694], [-24.206, 11.018, 27.455], [-24.201, 11.015, 24.939], [-22.206, 9.846, 23.258], [-24.223, 8.679, 21.932], [-26.204, 12.184, 28.713], [-26.219, 14.507, 27.47], [-26.203, 14.508, 24.957], [-24.204, 13.344, 23.277], [-26.221, 12.166, 21.984], [-18.169, 5.214, 28.676], [-18.158, 7.535, 27.436], [-18.181, 7.558, 24.919], [-16.172, 6.403, 23.314], [-18.155, 5.218, 21.933], [-20.177, 8.704, 28.655], [-20.173, 11.029, 27.417], [-20.177, 11.028, 24.902], [-18.168, 9.884, 23.208], [-20.188, 8.694, 21.937], [-22.181, 12.187, 28.668], [-22.193, 14.512, 27.434], [-22.185, 14.509, 24.918], [-20.182, 13.344, 23.225], [-22.208, 12.167, 21.938], [-13.506, 4.655, 18.521], [-7.632, 5.754, 18.662], [-1.529, 6.982, 18.649], [-13.0, 1.066, 18.656], [-6.871, 2.345, 18.612], [-0.79, 3.52, 18.577], [-12.252, -2.344, 18.634], [-6.161, -1.107, 18.523], [-0.218, -0.087, 18.683], [-10.898, 7.018, 17.956], [-4.94, 8.05, 18.068], [-16.963, 5.796, 18.037], [-10.29, 3.386, 18.062], [-4.228, 4.654, 18.053], [-16.266, 2.359, 17.942], [-9.588, 0.001, 18.033], [-3.515, 1.194, 17.948], [-15.664, -1.258, 18.089], [-13.342, 6.619, 16.59], [-7.344, 7.535, 16.657], [-19.391, 5.318, 16.652], [-12.697, 2.844, 16.647], [-6.643, 4.186, 16.634], [-18.722, 1.972, 16.618], [-12.008, -0.498, 16.64], [-5.96, 0.817, 16.575], [-18.082, -1.773, 16.692], [-15.135, 4.456, 16.386], [-9.146, 5.37, 16.445], [-3.091, 6.663, 16.428], [-14.514, 0.705, 16.444], [-8.452, 2.007, 16.406], [-2.392, 3.314, 16.413], [-13.829, -2.646, 16.423], [-7.764, -1.342, 16.376], [-1.748, -0.451, 16.463], [-11.587, 4.968, 15.105], [-5.509, 6.194, 15.047], [-17.558, 3.934, 15.023], [-10.875, 1.513, 15.038], [-4.795, 2.795, 15.015], [-16.966, 0.322, 15.126], [-10.176, -1.879, 15.005], [-4.191, -0.833, 15.107], [-16.256, -3.117, 15.068], [-14.892, 6.245, 14.392], [-8.948, 7.315, 14.504], [-2.829, 8.5, 14.437], [-14.318, 2.652, 14.504], [-8.205, 3.85, 14.424], [-2.129, 5.091, 14.406], [-13.575, -0.815, 14.429], [-7.5, 0.438, 14.373], [-1.56, 1.507, 14.536], [-11.898, 6.754, 11.181], [-5.857, 7.916, 11.181], [-17.94, 5.591, 11.181], [-11.227, 3.265, 11.181], [-5.186, 4.428, 11.181], [-17.269, 2.103, 11.181], [-10.556, -0.223, 11.181], [-4.514, 0.94, 11.181], [-16.598, -1.386, 11.181], [-14.55, 4.435, 10.564], [-8.508, 5.597, 10.564], [-2.466, 6.76, 10.564], [-13.878, 0.946, 10.564], [-7.837, 2.109, 10.564], [-1.795, 3.272, 10.564], [-13.207, -2.542, 10.564], [-7.165, -1.379, 10.564], [-1.124, -0.216, 10.564], [-12.157, 4.895, 9.198], [-6.115, 6.058, 9.198], [-18.198, 3.732, 9.198], [-11.486, 1.407, 9.198], [-5.444, 2.57, 9.198], [-17.527, 0.244, 9.198], [-10.814, -2.081, 9.198], [-4.772, -0.918, 9.198], [-16.856, -3.244, 9.198], [-10.346, 7.052, 8.977], [-4.304, 8.215, 8.977], [-16.388, 5.89, 8.977], [-9.675, 3.564, 8.977], [-3.633, 4.727, 8.977], [-15.716, 2.402, 8.977], [-9.004, 0.076, 8.977], [-2.962, 1.239, 8.977], [-15.045, -1.087, 8.977], [-13.996, 6.35, 7.602], [-7.954, 7.513, 7.602], [-1.912, 8.676, 7.602], [-13.324, 2.862, 7.602], [-7.282, 4.025, 7.602], [-1.241, 5.187, 7.602], [-12.653, -0.626, 7.602], [-6.611, 0.536, 7.602], [-0.569, 1.699, 7.602], [-10.6, 5.195, 7.0], [-4.558, 6.358, 7.0], [-16.641, 4.032, 7.0], [-9.928, 1.707, 7.0], [-3.887, 2.869, 7.0], [-15.97, 0.544, 7.0], [-9.257, -1.782, 7.0], [-3.215, -0.619, 7.0], [-15.299, -2.944, 7.0]]}, "structure_after_dft": {"cell_A": [[-2.014, 10.465, 0.0], [-18.125, -3.488, 0.0], [0.0, 0.0, 35.748]], "symbols": ["Se", "In", "Se", "In", "Se", "Se", "In", "Se", "In", "Se", "Se", "In", "Se", "In", "Se", "Se", "In", "Se", "In", "Se", "Se", "In", "Se", "In", "Se", "Se", "In", "Se", "In", "Se", "Se", "In", "Se", "In", "Se", "Se", "In", "Se", "In", "Se", "Se", "In", "Se", "In", "Se", "Se", "In", "Se", "In", "Se", "Se", "In", "Se", "In", "Se", "Se", "In", "Se", "In", "Se", "Se", "In", "Se", "In", "Se", "Se", "In", "Se", "In", "Se", "Te", "Te", "Te", "Te", "Te", "Te", "Te", "Te", "Te", "Te", "Te", "Te", "Te", "Te", "Te", "Te", "Te", "Te", "W", "W", "W", "W", "W", "W", "W", "W", "W", "W", "W", "W", "W", "W", "W", "W", "W", "W", "Te", "Te", "Te", "Te", "Te", "Te", "Te", "Te", "Te", "Te", "Te", "Te", "Te", "Te", "Te", "Te", "Te", "Te", "Te", "Te", "Te", "Te", "Te", "Te", "Te", "Te", "Te", "Te", "Te", "Te", "Te", "Te", "Te", "Te", "Te", "Te", "W", "W", "W", "W", "W", "W", "W", "W", "W", "W", "W", "W", "W", "W", "W", "W", "W", "W", "Te", "Te", "Te", "Te", "Te", "Te", "Te", "Te", "Te", "Te", "Te", "Te", "Te", "Te", "Te", "Te", "Te", "Te"], "positions_A": [[-34.289, 5.213, 28.671], [-34.277, 7.54, 27.441], [-34.283, 7.544, 24.925], [-32.26, 6.381, 23.257], [-34.274, 5.236, 21.914], [-36.301, 8.7, 28.66], [-36.29, 11.024, 27.426], [-36.315, 11.032, 24.911], [-34.291, 9.88, 23.282], [-36.269, 8.712, 21.889], [-30.255, 5.208, 28.715], [-30.253, 7.53, 27.475], [-30.255, 7.538, 24.962], [-28.244, 6.369, 23.309], [-30.238, 5.225, 21.934], [-32.272, 8.699, 28.696], [-32.263, 11.029, 27.47], [-32.266, 11.042, 24.957], [-30.243, 9.887, 23.304], [-32.248, 8.738, 21.984], [-34.291, 12.192, 28.68], [-34.275, 14.523, 27.454], [-34.281, 14.532, 24.94], [-32.252, 13.372, 23.275], [-34.289, 12.224, 21.984], [-26.21, 5.208, 28.675], [-26.222, 7.537, 27.445], [-26.205, 7.533, 24.93], [-24.19, 6.363, 23.24], [-26.23, 5.179, 21.996], [-28.23, 8.699, 28.69], [-28.241, 11.027, 27.46], [-28.216, 11.015, 24.942], [-26.21, 9.833, 23.23], [-28.263, 8.68, 21.964], [-30.247, 12.186, 28.708], [-30.26, 14.512, 27.474], [-30.245, 14.504, 24.959], [-28.228, 13.313, 23.277], [-30.254, 12.19, 21.935], [-22.18, 5.215, 28.64], [-22.195, 7.536, 27.4], [-22.184, 7.528, 24.88], [-20.181, 6.358, 23.182], [-22.201, 5.196, 21.874], [-24.194, 8.699, 28.655], [-24.204, 11.019, 27.411], [-24.203, 11.013, 24.895], [-22.203, 9.848, 23.212], [-24.216, 8.674, 21.883], [-26.207, 12.182, 28.667], [-26.216, 14.507, 27.432], [-26.204, 14.5, 24.918], [-24.202, 13.345, 23.225], [-26.216, 12.163, 21.923], [-18.175, 5.212, 28.642], [-18.158, 7.536, 27.41], [-18.186, 7.546, 24.893], [-16.175, 6.408, 23.264], [-18.149, 5.221, 21.875], [-20.18, 8.703, 28.626], [-20.174, 11.03, 27.396], [-20.186, 11.032, 24.88], [-18.164, 9.886, 23.23], [-20.169, 8.706, 21.902], [-22.188, 12.192, 28.63], [-22.192, 14.514, 27.389], [-22.187, 14.513, 24.871], [-20.179, 13.349, 23.185], [-22.202, 12.169, 21.887], [-13.56, 4.604, 18.477], [-7.564, 5.794, 18.496], [-1.497, 6.956, 18.519], [-12.925, 1.118, 18.483], [-6.854, 2.307, 18.489], [-0.829, 3.461, 18.521], [-12.231, -2.364, 18.501], [-6.205, -1.171, 18.473], [-0.157, -0.041, 18.519], [-10.936, 6.944, 17.889], [-4.907, 8.102, 17.9], [-16.966, 5.773, 17.903], [-10.266, 3.443, 17.891], [-4.23, 4.621, 17.913], [-16.299, 2.291, 17.889], [-9.591, -0.037, 17.891], [-3.555, 1.126, 17.894], [-15.635, -1.199, 17.906], [-13.344, 6.476, 16.527], [-7.312, 7.642, 16.528], [-19.385, 5.312, 16.547], [-12.671, 2.969, 16.516], [-6.635, 4.161, 16.534], [-18.72, 1.83, 16.553], [-12.003, -0.512, 16.529], [-5.958, 0.677, 16.515], [-18.05, -1.668, 16.558], [-15.15, 4.316, 16.299], [-9.119, 5.483, 16.301], [-3.073, 6.65, 16.326], [-14.488, 0.823, 16.298], [-8.439, 1.995, 16.303], [-2.402, 3.167, 16.327], [-13.814, -2.658, 16.314], [-7.771, -1.488, 16.29], [-1.728, -0.337, 16.322], [-11.526, 5.014, 14.958], [-5.479, 6.188, 14.97], [-17.569, 3.854, 14.975], [-10.849, 1.52, 14.957], [-4.804, 2.71, 14.966], [-16.908, 0.362, 14.979], [-10.183, -1.962, 14.957], [-4.134, -0.792, 14.963], [-16.229, -3.12, 14.981], [-14.922, 6.176, 14.338], [-8.872, 7.336, 14.329], [-2.83, 8.5, 14.353], [-14.251, 2.679, 14.328], [-8.2, 3.851, 14.336], [-2.16, 5.018, 14.357], [-13.577, -0.811, 14.336], [-7.53, 0.367, 14.325], [-1.49, 1.528, 14.361], [-11.898, 6.754, 11.33], [-5.857, 7.916, 11.33], [-17.94, 5.591, 11.33], [-11.227, 3.265, 11.33], [-5.186, 4.428, 11.33], [-17.269, 2.103, 11.33], [-10.556, -0.223, 11.33], [-4.514, 0.94, 11.33], [-16.598, -1.386, 11.33], [-14.55, 4.435, 10.703], [-8.508, 5.597, 10.703], [-2.466, 6.76, 10.703], [-13.878, 0.946, 10.703], [-7.837, 2.109, 10.703], [-1.795, 3.272, 10.703], [-13.207, -2.542, 10.703], [-7.165, -1.379, 10.703], [-1.124, -0.216, 10.703], [-12.157, 4.895, 9.363], [-6.115, 6.058, 9.363], [-18.198, 3.732, 9.363], [-11.486, 1.407, 9.363], [-5.444, 2.57, 9.363], [-17.527, 0.244, 9.363], [-10.814, -2.081, 9.363], [-4.772, -0.918, 9.363], [-16.856, -3.244, 9.363], [-10.346, 7.052, 9.134], [-4.304, 8.215, 9.134], [-16.388, 5.89, 9.134], [-9.675, 3.564, 9.134], [-3.633, 4.727, 9.134], [-15.716, 2.402, 9.134], [-9.004, 0.076, 9.134], [-2.962, 1.239, 9.134], [-15.045, -1.087, 9.134], [-13.996, 6.35, 7.777], [-7.954, 7.513, 7.777], [-1.912, 8.676, 7.777], [-13.324, 2.862, 7.777], [-7.282, 4.025, 7.777], [-1.241, 5.187, 7.777], [-12.653, -0.626, 7.777], [-6.611, 0.536, 7.777], [-0.569, 1.699, 7.777], [-10.6, 5.195, 7.171], [-4.558, 6.358, 7.171], [-16.641, 4.032, 7.171], [-9.928, 1.707, 7.171], [-3.887, 2.869, 7.171], [-15.97, 0.544, 7.171], [-9.257, -1.782, 7.171], [-3.215, -0.619, 7.171], [-15.299, -2.944, 7.171]]}}], "notes_on_the_results": {"notes": ["the sheet is polar, so its ionisation energy and affinity are those of the side that faces the contact; on the free sheet's far side the vacuum level differs from that side's by −1.36 eV, in r²SCAN", "in the slab's own method the sheet's conduction edge lies at −0.27 eV from the Fermi level, so with 0.1 eV of smearing electrons enter that band and hold the Fermi level there; the electron barrier uses HSE06's edge with its spin–orbit shift, which lies at +0.13 eV from that one"]}, "run_times": ["starting structure from the learned potential PET-MAD (178 atoms): 116 s on 16 vCPUs (Intel Xeon).", "r²SCAN+rVV10 relaxation in our DFT code (178 atoms): 5,838 s on 60 vCPUs (AMD EPYC).", "r²SCAN+rVV10 single point in our DFT code (178 atoms): 337 s on 60 vCPUs (AMD EPYC).", "r²SCAN+rVV10 single points on the whole and its two parts in our DFT code (178 atoms): 663 s on 60 vCPUs (AMD EPYC)."]}